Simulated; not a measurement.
{"material": "La₀.₅Bi₀.₅Ga₀.₇₅In₀.₂₅O₃/AgTaO₃ on LSAT(001)", "family": "junctions of perovskite oxides", "design": {"substrate": "LSAT", "face": "001", "first": "La0.5Bi0.5Ga0.75In0.25O3", "second": "AgTaO3"}, "junction": "La₀.₅Bi₀.₅Ga₀.₇₅In₀.₂₅O₃/AgTaO₃ on LSAT(001)", "structure": "perovskite", "substrate": "LSAT", "face": "(001)", "method": {"program": "dft", "version": "0.2.0 for most permittivities and relaxations of superlattices", "settings": "PAW at 520 eV. Each layer is relaxed in r²SCAN as a strained bulk crystal. Its band edges are those of a dielectric-dependent hybrid, which is PBE0 with its share of exact exchange set once to the inverse of the layer's electronic permittivity in r²SCAN. r²SCAN adds the shifts from a finer k-mesh and from spin–orbit coupling. The potentials at the atoms of an r²SCAN superlattice line up the two layers, whose middles are held while the interfaces relax, and the barriers are the mean of its two interfaces'."}, "check_against_measurements": {"summary": "The barrier for holes was compared with five measured junctions (Schafranek et al., 2011; Treske et al., 2015; Baniecki et al., 2017; Kim et al., 2019; Hoffmann et al., 2026), which are too few for a verdict. Two of the five are photoemission values that their authors think 0.3 and 0.4 eV too small, and two more junctions were left out since laboratories disagree. Its mean error was 0.58 eV in a value, more than the measured values' mean size of 0.34 eV, and 0.43 eV in a change between two junctions, which beats predicting no change (0.73 eV) only through one of the five. Two barriers calculated as 1.1 eV were measured as 0.16 and 0.30 eV, and one calculated as −0.54 eV as 0.15 eV. HSE06, which hadn't been chosen beforehand, did better on the same five, with 0.37 eV in a value and 0.16 eV in a change. The barrier for electrons did worse than predicting no change, with a mean error of 1.2 eV on six junctions, whose values were derived from valence offsets and gaps, or from tunnelling fits that their authors call underestimates (Kim et al., 2017 and 2019; Cho et al., 2021). Alloys and the gaps are unchecked.", "properties": {"barrier for holes": {"bar": "missed, with too few cases, an error in a change of 0.43 eV, against a bar of 0.35 and 0.73 for predicting no change, and an error in a value of 0.58 eV, against a bar of 0.17", "least_change_taken_as_resolved": "0.75 eV"}}, "failed": {"barrier for electrons": "an error in a change of 0.83 eV, against a bar of 0.13 and 0.27 for predicting no change"}}, "warnings": "An alloy is one small ordered cell, the interfaces are undoped, and the atoms don't vibrate. Whether a layer could be grown, or would relax its strain, separate or take another structure, is untested. Each bulk layer keeps a centre of inversion, so a ferroelectric is calculated unpolarised. The superlattice's free planes can polarise. In five junctions with a titanate, barring their moves in the plane changed the r²SCAN line-up by up to 0.05 eV. Relaxed in the DFT code's r²SCAN, eleven alloys' lattice constants lay from 0.1% below to 0.8% above the interpolated ones, so an alloy's strains can be out by that much. Two B cations in equal amounts are in rock-salt order, whose gap may be far from a random alloy's. The layers share an AO plane at one interface and a BO₂ plane at the other, and the barriers are the mean of the two. Those planes leave no charge even where the cations' valences differ, so any electron gas is left out.", "definitions": "The barrier for electrons is the second layer's conduction edge less the first's, and that for holes is the first's valence edge less the second's. Of the four methods, the last is the result, and the only one that the check against measurements speaks of. The substrate only sets the lattice in the plane. Strain is positive under tension, against a lattice that in an alloy is interpolated linearly between calculated ones.", "barriers_from_the_first_layer_into_the_second_eV": {"r²SCAN": {"electrons": -1.471, "holes": -0.078}, "HSE06": {"electrons": -1.382, "holes": 0.189}, "dielectric-dependent hybrid": {"electrons": -1.442, "holes": -0.029}, "that hybrid with spin–orbit coupling": {"electrons": -0.816, "holes": -0.103}}, "calculated_alignment": "straddling (type I)", "layers": [{"material": "La₀.₅Bi₀.₅Ga₀.₇₅In₀.₂₅O₃", "is_an_ordered_model_of_an_alloy": true, "strains_along_the_cell_vectors_in_the_plane_percent": [-2.03, -2.03], "principal_strains_in_the_plane_percent": [-2.03, -2.03], "strain_along_the_growth_percent": 3.05, "mean_bonds_A": {"In–O": 2.131, "Ga–O": 1.995}, "mean_B_O_B_angles_degrees": {"in the plane": 149.7, "across the plane": 154.4}, "electronic_permittivity_r2scan": 5.29, "share_of_exact_exchange": 0.189, "orbitals_of_the_edges_r2scan": {"valence": {"O 2p": 0.821, "La 5d": 0.007, "La 4f": 0.005, "Bi 6s": 0.14, "Bi 6p": 0.01}, "conduction": {"O 2s": 0.067, "O 2p": 0.149, "In 5p": 0.006, "Ga 4p": 0.026, "La 5d": 0.033, "La 4f": 0.08, "Bi 6p": 0.635}}, "gap_eV": {"r²SCAN": 3.609, "HSE06": 4.359, "dielectric-dependent hybrid": 4.614, "that hybrid with spin–orbit coupling": 3.984}, "structure_before_relaxing_A": {"symbols": ["O", "O", "O", "O", "O", "O", "O", "O", "O", "O", "O", "O", "In", "Ga", "Ga", "Ga", "La", "Bi", "La", "Bi"], "cell": [[5.463, 0.0, 0.0], [0.0, 5.463, 0.0], [0.0, 0.0, 7.98347]], "positions": [[1.229175, 1.502325, -0.199578], [3.960675, 1.229175, 0.199578], [1.502325, 4.233825, -0.199578], [4.233825, 3.960675, 0.199578], [0.273162, 0.0, 1.995868], [2.458338, 2.7315, 1.995868], [1.229175, 1.502325, 4.191313], [3.960675, 1.229175, 3.792157], [1.502325, 4.233825, 4.191313], [4.233825, 3.960675, 3.792157], [-0.273162, 0.0, 5.987603], [3.004662, 2.7315, 5.987603], [0.0, 0.0, 0.0], [2.7315, 2.7315, 0.0], [0.0, 0.0, 3.991735], [2.7315, 2.7315, 3.991735], [2.7315, 0.0, 1.995868], [0.0, 2.7315, 1.995868], [2.7315, 0.0, 5.987603], [0.0, 2.7315, 5.987603]]}, "structure_after_relaxing_A": {"symbols": ["O", "O", "O", "O", "O", "O", "O", "O", "O", "O", "O", "O", "In", "Ga", "Ga", "Ga", "La", "Bi", "La", "Bi"], "cell": [[5.463, 0.0, 0.0], [0.0, 5.463, 0.0], [-0.048013, -0.002828, 8.126489]], "positions": [[1.112269, 1.697352, 7.649038], [3.702495, 1.115117, 0.291726], [1.712492, 4.345054, 7.834763], [4.302718, 3.76282, 0.477451], [0.383344, 0.107073, 2.14044], [2.210655, 2.780885, 2.077636], [1.108786, 1.597149, 4.433629], [3.832485, 1.147683, 3.765958], [1.582501, 4.312489, 4.360531], [4.3062, 3.863023, 3.69286], [5.031642, -0.109902, 5.986049], [3.204332, 2.679286, 6.048853], [-0.0, -0.0, 0.0], [2.7315, 2.7315, 0.0], [-0.024007, -0.001414, 4.063245], [2.707493, 2.730086, 4.063245], [2.768827, -0.198445, 2.061024], [-0.063234, 2.55427, 2.129468], [2.646159, 0.195617, 6.065465], [0.015221, 2.905901, 5.997021]]}}, {"material": "AgTaO₃", "is_an_ordered_model_of_an_alloy": false, "strains_along_the_cell_vectors_in_the_plane_percent": [-1.64, -1.64], "principal_strains_in_the_plane_percent": [-1.64, -1.64], "strain_along_the_growth_percent": 1.19, "mean_bonds_A": {"Ta–O": 1.981}, "mean_B_O_B_angles_degrees": {"in the plane": 156.6, "across the plane": 167.2}, "electronic_permittivity_r2scan": 6.04, "share_of_exact_exchange": 0.166, "orbitals_of_the_edges_r2scan": {"valence": {"O 2p": 0.416, "Ag 4d": 0.583}, "conduction": {"Ta 5d": 0.999}}, "gap_eV": {"r²SCAN": 2.06, "HSE06": 3.166, "dielectric-dependent hybrid": 3.143, "that hybrid with spin–orbit coupling": 3.065}, "structure_before_relaxing_A": {"symbols": ["O", "O", "O", "O", "O", "O", "O", "O", "O", "O", "O", "O", "Ta", "Ta", "Ta", "Ta", "Ag", "Ag", "Ag", "Ag"], "cell": [[5.463, 0.0, 0.0], [0.0, 5.463, 0.0], [0.0, 0.0, 7.932237]], "positions": [[1.229175, 1.502325, -0.19832], [3.960675, 1.229175, 0.19832], [1.502325, 4.233825, -0.19832], [4.233825, 3.960675, 0.19832], [0.273131, 0.0, 1.983059], [2.458369, 2.7315, 1.983059], [1.229175, 1.502325, 4.164438], [3.960675, 1.229175, 3.767799], [1.502325, 4.233825, 4.164438], [4.233825, 3.960675, 3.767799], [-0.273131, 0.0, 5.949178], [3.004631, 2.7315, 5.949178], [0.0, 0.0, 0.0], [2.7315, 2.7315, 0.0], [0.0, 0.0, 3.966119], [2.7315, 2.7315, 3.966119], [2.7315, 0.0, 1.983059], [0.0, 2.7315, 1.983059], [2.7315, 0.0, 5.949178], [0.0, 2.7315, 5.949178]]}, "structure_after_relaxing_A": {"symbols": ["O", "O", "O", "O", "O", "O", "O", "O", "O", "O", "O", "O", "Ta", "Ta", "Ta", "Ta", "Ag", "Ag", "Ag", "Ag"], "cell": [[5.463, 0.0, 0.0], [0.0, 5.463, 0.0], [0.0, 0.0, 7.947479]], "positions": [[1.105986, 1.62419, 7.787179], [3.837486, 1.10731, 0.1603], [1.625514, 4.35569, 7.787179], [4.357014, 3.83881, 0.1603], [0.216895, 0.048974, 1.98687], [2.514605, 2.780474, 1.98687], [1.105986, 1.62419, 4.134039], [3.837486, 1.10731, 3.81344], [1.625514, 4.35569, 4.134039], [4.357014, 3.83881, 3.81344], [5.246105, -0.048974, 5.960609], [2.948395, 2.682526, 5.960609], [0.0, -0.0, 0.0], [2.7315, 2.7315, 0.0], [0.0, 0.0, 3.97374], [2.7315, 2.7315, 3.97374], [2.727993, -0.049762, 1.98687], [0.003507, 2.681738, 1.98687], [2.735007, 0.049762, 5.960609], [-0.003507, 2.781262, 5.960609]]}}], "superlattice": {"thicknesses_A": {"AgTaO₃": 21.9, "La₀.₅Bi₀.₅Ga₀.₇₅In₀.₂₅O₃": 26.4}, "atoms_held": [1, 3, 6, 8, 11, 14, 17, 20, 23, 26, 29, 31, 34, 36, 39, 42, 45, 48, 51, 53, 56, 59, 63, 66, 70, 73, 76, 79, 82, 85, 89, 92, 95, 98, 102, 105, 108, 111, 115, 118], "structure_before_relaxing_A": {"symbols": ["O", "O", "O", "O", "O", "O", "O", "O", "O", "O", "O", "O", "O", "O", "O", "O", "O", "O", "O", "O", "O", "O", "O", "O", "O", "O", "O", "O", "O", "O", "O", "O", "O", "Ta", "Ta", "Ta", "Ta", "Ta", "Ta", "Ta", "Ta", "Ta", "Ta", "Ta", "Ag", "Ag", "Ag", "Ag", "Ag", "Ag", "Ag", "Ag", "Ag", "Ag", "Ag", "O", "O", "O", "O", "O", "O", "O", "O", "O", "O", "O", "O", "O", "O", "O", "O", "O", "O", "O", "O", "O", "O", "O", "O", "O", "O", "O", "O", "O", "O", "O", "O", "O", "O", "O", "O", "O", "O", "O", "In", "In", "In", "Ga", "Ga", "Ga", "Ga", "Ga", "Ga", "Ga", "Ga", "Ga", "Ga", "La", "La", "La", "Bi", "Bi", "Bi", "La", "La", "La", "La", "Bi", "Bi", "Bi"], "cell": [[5.463, 0.0, 0.0], [0.0, 5.463, 0.0], [-0.156042, -0.009191, 48.266656]], "positions": [[0.949944, 1.614999, 48.106356], [1.105986, 1.62419, 7.787179], [1.105986, 1.62419, 15.734658], [3.837486, 1.10731, 8.107779], [3.837486, 1.10731, 16.055258], [1.469472, 4.346499, 48.106356], [1.625514, 4.35569, 7.787179], [1.625514, 4.35569, 15.734658], [4.357014, 3.83881, 8.107779], [4.357014, 3.83881, 16.055258], [0.216895, 0.048974, 1.98687], [0.216895, 0.048974, 9.934349], [0.216895, 0.048974, 17.881828], [2.514605, 2.780474, 1.98687], [2.514605, 2.780474, 9.934349], [2.514605, 2.780474, 17.881828], [1.105986, 1.62419, 4.134039], [1.105986, 1.62419, 12.081518], [1.105986, 1.62419, 20.028997], [3.837486, 1.10731, 3.81344], [3.837486, 1.10731, 11.760919], [3.837486, 1.10731, 19.708398], [1.625514, 4.35569, 4.134039], [1.625514, 4.35569, 12.081518], [1.625514, 4.35569, 20.028997], [4.357014, 3.83881, 3.81344], [4.357014, 3.83881, 11.760919], [4.357014, 3.83881, 19.708398], [5.246105, 5.414026, 5.960609], [5.246105, 5.414026, 13.908088], [2.948395, 2.682526, 5.960609], [2.948395, 2.682526, 13.908088], [2.948395, 2.682526, 21.855567], [-0.0, 0.0, -0.0], [-0.0, 0.0, 7.947479], [-0.0, 0.0, 15.894958], [2.7315, 2.7315, 7.947479], [2.7315, 2.7315, 15.894958], [-0.0, 0.0, 3.97374], [-0.0, 0.0, 11.921219], [-0.0, 0.0, 19.868698], [2.7315, 2.7315, 3.97374], [2.7315, 2.7315, 11.921219], [2.7315, 2.7315, 19.868698], [2.727993, 5.413238, 1.98687], [2.727993, 5.413238, 9.934349], [2.727993, 5.413238, 17.881828], [0.003507, 2.681738, 1.98687], [0.003507, 2.681738, 9.934349], [0.003507, 2.681738, 17.881828], [2.735007, 0.049762, 5.960609], [2.735007, 0.049762, 13.908088], [-0.003507, 2.781262, 5.960609], [-0.003507, 2.781262, 13.908088], [-0.003507, 2.781262, 21.855567], [1.148279, 1.699473, 23.409738], [1.100266, 1.696645, 31.536227], [1.052253, 1.693817, 39.662716], [3.690492, 1.11441, 24.178915], [3.642479, 1.111582, 32.305404], [3.594466, 1.108754, 40.431893], [3.702495, 1.115117, 0.291726], [1.748502, 4.347175, 23.595463], [1.700489, 4.344347, 31.721952], [1.652476, 4.341519, 39.848441], [4.290715, 3.762113, 24.36464], [4.242702, 3.759285, 32.491129], [4.194689, 3.756457, 40.617618], [4.302718, 3.76282, 0.477451], [0.371341, 0.106366, 26.027629], [0.323328, 0.103538, 34.154118], [0.275315, 0.10071, 42.280607], [2.198652, 2.780178, 25.964825], [2.150639, 2.77735, 34.091314], [2.102626, 2.774522, 42.217803], [1.096783, 1.596442, 28.320818], [1.04877, 1.593614, 36.447307], [1.000757, 1.590786, 44.573796], [3.820482, 1.146976, 27.653147], [3.772469, 1.144148, 35.779636], [3.724456, 1.14132, 43.906125], [1.570498, 4.311782, 28.24772], [1.522485, 4.308954, 36.374209], [1.474472, 4.306126, 44.500698], [4.294197, 3.862316, 27.580049], [4.246184, 3.859488, 35.706538], [4.198171, 3.85666, 43.833027], [5.067652, 5.355219, 21.746749], [5.019639, 5.352391, 29.873238], [4.971626, 5.349563, 37.999727], [4.923613, 5.346735, 46.126216], [3.192329, 2.678579, 29.936042], [3.144316, 2.675751, 38.062531], [3.096303, 2.672923, 46.18902], [-0.012003, -0.000707, 23.887189], [-0.060016, -0.003535, 32.013678], [-0.108029, -0.006363, 40.140167], [2.719497, 2.730793, 23.887189], [2.671484, 2.727965, 32.013678], [2.623471, 2.725137, 40.140167], [2.7315, 2.7315, -0.0], [-0.03601, -0.002121, 27.950434], [-0.084023, -0.004949, 36.076923], [-0.132036, -0.007777, 44.203412], [2.69549, 2.729379, 27.950434], [2.647477, 2.726551, 36.076923], [2.599464, 2.723723, 44.203412], [2.756824, 5.263848, 25.948213], [2.708811, 5.26102, 34.074702], [2.660798, 5.258192, 42.201191], [-0.075237, 2.553563, 26.016657], [5.33975, 2.550735, 34.143146], [5.291737, 2.547907, 42.269635], [2.682169, 0.197738, 21.826165], [2.634156, 0.19491, 29.952654], [2.586143, 0.192082, 38.079143], [2.53813, 0.189254, 46.205632], [0.003218, 2.905194, 29.88421], [-0.044795, 2.902366, 38.010699], [-0.092808, 2.899538, 46.137188]]}, "structure_after_relaxing_A": {"symbols": ["O", "O", "O", "O", "O", "O", "O", "O", "O", "O", "O", "O", "O", "O", "O", "O", "O", "O", "O", "O", "O", "O", "O", "O", "O", "O", "O", "O", "O", "O", "O", "O", "O", "Ta", "Ta", "Ta", "Ta", "Ta", "Ta", "Ta", "Ta", "Ta", "Ta", "Ta", "Ag", "Ag", "Ag", "Ag", "Ag", "Ag", "Ag", "Ag", "Ag", "Ag", "Ag", "O", "O", "O", "O", "O", "O", "O", "O", "O", "O", "O", "O", "O", "O", "O", "O", "O", "O", "O", "O", "O", "O", "O", "O", "O", "O", "O", "O", "O", "O", "O", "O", "O", "O", "O", "O", "O", "O", "O", "In", "In", "In", "Ga", "Ga", "Ga", "Ga", "Ga", "Ga", "Ga", "Ga", "Ga", "Ga", "La", "La", "La", "Bi", "Bi", "Bi", "La", "La", "La", "La", "Bi", "Bi", "Bi"], "cell": [[5.463, 0.0, 0.0], [0.0, 5.463, 0.0], [-0.156042, -0.009191, 48.266656]], "positions": [[1.064506, 1.485302, 47.846017], [1.105986, 1.62419, 7.787179], [1.110447, 1.625639, 15.678032], [3.837486, 1.10731, 8.107779], [3.847805, 1.126551, 16.044912], [1.381874, 4.243892, 47.90215], [1.625514, 4.35569, 7.787179], [1.617917, 4.360117, 15.731316], [4.357014, 3.83881, 8.107779], [4.341784, 3.864363, 16.082876], [0.305074, 0.095892, 1.984754], [0.216895, 0.048974, 9.934349], [0.256078, 0.14027, 17.860053], [2.450022, 2.791763, 1.967727], [2.514605, 2.780474, 9.934349], [2.445914, 2.738484, 17.860648], [1.116167, 1.623444, 4.151799], [1.105986, 1.62419, 12.081518], [1.192476, 1.542557, 20.178015], [3.86628, 1.131486, 3.761885], [3.837486, 1.10731, 11.760919], [3.799711, 1.080736, 19.73123], [1.619884, 4.367746, 4.135752], [1.625514, 4.35569, 12.081518], [1.631081, 4.376631, 20.052487], [4.356631, 3.872828, 3.753173], [4.357014, 3.83881, 11.760919], [4.361658, 3.847126, 19.525583], [5.219212, 5.409881, 5.964068], [5.246105, 5.414026, 13.908088], [2.954884, 2.689252, 5.951557], [2.948395, 2.682526, 13.908088], [3.087808, 2.786531, 21.761886], [0.00352, 0.030525, 0.113455], [0.0, 0.0, 7.947479], [0.000841, 0.008899, 15.871344], [2.7315, 2.7315, 7.947479], [2.726709, 2.734646, 15.893504], [0.006421, 0.011093, 4.034796], [0.0, 0.0, 11.921219], [-0.037691, 0.034476, 19.820218], [2.729441, 2.742076, 3.885892], [2.7315, 2.7315, 11.921219], [2.742944, 2.804429, 19.866271], [2.773241, 5.404582, 1.901217], [2.727993, 5.413238, 9.934349], [2.722816, 5.427638, 17.837174], [0.002881, 2.710734, 1.888763], [0.003507, 2.681738, 9.934349], [0.029885, 2.671861, 17.860196], [2.717334, 0.072788, 5.945421], [2.735007, 0.049762, 13.908088], [-0.028522, 2.772454, 5.943841], [-0.003507, 2.781262, 13.908088], [-0.05798, 2.815682, 22.113834], [1.209555, 1.629608, 23.532846], [1.100266, 1.696645, 31.536227], [1.048081, 1.697077, 39.670904], [3.727172, 1.115638, 24.168722], [3.642479, 1.111582, 32.305404], [3.580733, 1.102308, 40.436091], [3.882666, 1.134748, 0.073204], [1.789359, 4.366899, 23.761123], [1.700489, 4.344347, 31.721952], [1.653075, 4.343849, 39.86496], [4.237824, 3.78037, 24.501021], [4.242702, 3.759285, 32.491129], [4.187394, 3.759009, 40.651494], [4.346149, 3.854831, 0.068485], [0.355015, 0.10533, 26.075932], [0.323328, 0.103538, 34.154118], [0.247891, 0.124292, 42.287439], [2.212949, 2.737983, 26.031127], [2.150639, 2.77735, 34.091314], [2.107025, 2.769816, 42.246831], [1.108674, 1.588106, 28.351692], [1.04877, 1.593614, 36.447307], [0.967278, 1.595752, 44.557394], [3.836751, 1.15109, 27.701073], [3.772469, 1.144148, 35.779636], [3.695919, 1.107411, 43.981917], [1.578183, 4.308275, 28.268225], [1.522485, 4.308954, 36.374209], [1.461504, 4.328416, 44.481706], [4.299632, 3.851383, 27.634477], [4.246184, 3.859488, 35.706538], [4.208438, 3.84246, 43.946743], [5.109252, 5.288434, 21.749091], [5.023082, 5.347497, 29.893351], [4.971626, 5.349563, 37.999727], [4.985469, 5.31659, 46.217785], [3.189709, 2.679452, 29.967136], [3.144316, 2.675751, 38.062531], [2.996206, 2.700081, 46.188755], [-0.013567, -0.063031, 23.923686], [-0.060016, -0.003535, 32.013678], [-0.115561, -0.008135, 40.144366], [2.682957, 2.724363, 24.039965], [2.671484, 2.727965, 32.013678], [2.631316, 2.72647, 40.137884], [2.720881, 2.753919, 0.038923], [-0.031961, -0.012227, 27.981805], [-0.084023, -0.004949, 36.076923], [-0.125851, 0.011203, 44.225951], [2.704022, 2.727643, 27.996105], [2.647477, 2.726551, 36.076923], [2.550861, 2.712365, 44.231965], [2.753445, 5.275698, 26.004854], [2.708811, 5.26102, 34.074702], [2.661447, 5.255766, 42.21655], [-0.072291, 2.524809, 26.062878], [5.33975, 2.550735, 34.143146], [5.315574, 2.538631, 42.329607], [2.64972, 0.224912, 22.034863], [2.63879, 0.193768, 29.970946], [2.586143, 0.192082, 38.079143], [2.530221, 0.163545, 46.195719], [0.001423, 2.904079, 29.894976], [-0.044795, 2.902366, 38.010699], [-0.229622, 2.984808, 46.199536]]}}, "run_times": ["r²SCAN relaxation of a strained layer in the DFT code, 4 runs (20 atoms): 60 to 122 s each on 16 vCPUs (Intel Xeon).", "r²SCAN bands and permittivity of a strained layer in the DFT code, 2 runs (20 atoms): 62 to 205 s each on 16 vCPUs (AMD EPYC, Intel Xeon).", "r²SCAN, HSE06, dielectric-dependent hybrid and spin–orbit levels of a strained layer in the DFT code, 2 runs (20 atoms): 261 to 695 s each on 16 vCPUs (Intel Xeon).", "r²SCAN relaxation of the superlattice (120 atoms): 316 s on 16 vCPUs (Intel Xeon)."]}